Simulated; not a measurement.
{"formula": "C6H4B2O4", "space_group": "Pbca", "property": "Bader charges", "method": {"name": "r²SCAN+rVV10, with Bader's analysis of the density", "program": "our DFT code", "known_error": "In our tests on over 100 crystals, our DFT code's and VASP's mean charges of an element differed by 0.01 e in the median, and by about 0.3 e at most, in perchlorates, where our DFT code's match a calculation with all the electrons."}, "notes": ["Sites are numbered by element in the order of the structure's list, and are given only where an element's atoms differ by 0.05 e or more.", "A Bader charge is not an oxidation state: in a salt it's usually smaller, and in an alloy it also counts how the atoms share the space.", "Our own script averages the atoms' charges, and gives any maximum of the density on a bond between two like atoms of a non-metal or metalloid to those atoms.", "The remaining notes are on the crystal's structure and ground state.", "In a crystal of molecules, the gap in r²SCAN+rVV10 was typically 35 to 45% narrower than by G₀W₀ in our tests."], "structure": {"cell": {"a": 5.165, "b": 11.836, "c": 10.325}, "sites": [["C", "8c", 0.0384, 0.0768, 0.0946], ["C", "8c", 0.1653, 0.5883, 0.493], ["C", "8c", 0.2135, 0.5118, 0.5917], ["H", "8c", 0.1273, 0.0199, 0.6591], ["H", "8c", 0.2174, 0.6756, 0.819], ["B", "8c", 0.1684, 0.7346, 0.3623], ["O", "8c", 0.0354, 0.1669, 0.1785], ["O", "8c", 0.2017, 0.1861, 0.4657]], "relaxed_in": "r²SCAN+rVV10", "starting_structure": "a measured one from the Crystallography Open Database"}, "values": {"mean_charges_e": {"C": 0.35, "H": -0.27, "B": 2.24, "O": -1.37}, "charges_of_unlike_sites_e": {"C1": 0.49, "C2": 0.5, "C3": 0.05, "H1": 0.1, "H2": -0.65}, "mean_basin_volumes_Å3": {"C": 9.6, "H": 9.2, "B": 2.3, "O": 14.7}}, "ground_state": {"method": "r²SCAN+rVV10", "program": "our DFT code", "energy_above_hull_meV_per_atom": 430, "magnetic_order": "none"}, "notes_on_the_results": {"notes": ["The remaining notes are on the crystal's structure and ground state.", "Its volume ends 6% smaller than in the measured structure from which it began. The calculation leaves out thermal and zero-point expansion."]}, "run_times": {"this_property": ["Our DFT code, r²SCAN+rVV10 single point with Bader charges (64 atoms, 72 k-points): 34 s on 16 vCPUs (AMD EPYC)."]}}